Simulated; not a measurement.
{"formula": "CsBa2Br5", "space_group": "P2_1/c", "property": "effective masses", "method": {"name": "r²SCAN+rVV10 without spin–orbit coupling or phonons, as the bare bands' conductivity masses, averaged over each edge's carriers at 300 K", "program": "The DFT code and BoltzTraP2 26.3.1", "known_error": "We have no test on bands as narrow as its holes', whose masses depend strongly on the functional, and whose real carriers often hop as small polarons, while in our tests the electrons' masses of 12 semiconductors were 8% off HSE06's."}, "notes": ["A carrier's mass is the harmonic mean over directions.", "The distance to the next band is the least at one k-point, among the states within 0.1 eV of the edge.", "A density-of-states mass gives the effective density of states at 300 K, and can lie under the conductivity mass where a band isn't parabolic.", "The remaining notes are on the crystal's structure and ground state.", "The gap of a halide in r²SCAN+rVV10 is typically 25 to 35% too narrow, by our tests."], "values": {"electron_mass_mₑ": 0.75, "electron_masses_by_direction_mₑ": {"along b": 0.69, "at 15° from a": 0.76, "at 15° from the normal to the ab plane": 0.81}, "electron_density_of_states_mass_mₑ": 0.69, "effective_density_of_conduction_states_at_300_K_per_cm3": 1.4e+19, "conduction_bottom_at": "Γ", "distance_to_the_next_conduction_band_eV": 0.18, "hole_mass_mₑ": 5.8, "hole_masses_by_direction_mₑ": {"at 10° from the normal to the bc plane": 4.6, "along b": 4.7, "at 10° from c": 12}, "hole_density_of_states_mass_mₑ": 4.9, "effective_density_of_valence_states_at_300_K_per_cm3": 2.7e+20, "valence_top_at": "Γ", "distance_to_the_next_valence_band_eV": 0.0}, "structure": {"cell": {"a": 9.981, "b": 8.63, "c": 13.648, "beta": 90.19}, "sites": [["Cs", "4e", 0.0096, 0.0613, 0.3336], ["Ba", "4e", 0.2502, 0.573, 0.4906], ["Ba", "4e", 0.4981, 0.0352, 0.324], ["Br", "4e", 0.0415, 0.1812, 0.077], ["Br", "4e", 0.2728, 0.6887, 0.7217], ["Br", "4e", 0.2822, 0.5436, 0.9987], ["Br", "4e", 0.2847, 0.1611, 0.8089], ["Br", "4e", 0.4589, 0.1674, 0.0946]], "relaxed_in": "r²SCAN+rVV10", "starting_structure": "a measured one from the Crystallography Open Database"}, "ground_state": {"method": "r²SCAN+rVV10", "program": "dft", "energy_above_hull_meV_per_atom": 0, "magnetic_order": "none"}, "run_times": {"this_property": ["r²SCAN+rVV10 single point with band energies, 6 runs (32 atoms, 8 k-points): from 22 s (bands at 18 k-points) to 3.0 min (bands at 320 k-points) on 16 vCPUs (AMD EPYC), summing to 9.8 min.", "BoltzTraP2, band interpolation and Boltzmann transport (32 atoms, 20 bands, 409 irreducible k-points): 8 s on 4 vCPUs (Intel Xeon).", "Together these used 2.6 vCPU-hours."]}}